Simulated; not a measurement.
{"formula": "Ti6CoNi", "space_group": "I4/mmm", "property": "magnetic ground state among collinear orders", "method": {"name": "r²SCAN", "program": "dft", "known_error": "On metals of V to Ni other than oxides and halides in our tests, it told rightly whether a magnet has a net moment or is an antiferromagnet in 82 of 96, made strong magnets' net moments 14% too large on average, and gave moments to 13 of 22 that have no magnetic order. Its competing phases and elements may have used any of our builds. Put on one zero, their energies agreed within 0.13 meV per atom in nine of ten, but about one magnetic run in fifty ended in another state."}, "notes": ["The moments are spins alone, and a site's is that within a sphere whose radius is about 0.4 of its atom's shortest bond.", "A label such as Ti1 counts that element's sites, in the structure's order.", "r²SCAN puts the magnetic metals Cr, Fe and Co too low in energy beside many of their compounds, so one that has been made can seem unstable, most of all where that element is among its competing phases.", "Plain r²SCAN's moments in the antiferromagnetic metals that we tested were about right where the measured ones are large, but 1 to 2 μB too high where those are about 2 μB or less. Plain r²SCAN also gives moments, small or large, to many metals that have no magnetic order."], "caution": "Some of these results are doubtful; see the notes after them.", "structure": {"cell": {"a": 4.211, "c": 13.707}, "sites": [["Ti", "4e", 0, 0, 0.2495], ["Ti", "8g", 0, 0.5, 0.1106], ["Co", "2a", 0, 0, 0], ["Ni", "2b", 0, 0, 0.5]], "relaxed_in": "r²SCAN", "starting_structure": "a calculated one from the Alexandria database"}, "values": {"magnetic_order": "antiferromagnetic", "kind_of_order_is_decided_in_this_method": true, "net_moment_μB_per_formula_unit": 0.0, "site_moments_μB": {"Ti1": [0.12, -0.12], "Ti2": [0.12, -0.12], "Co": [1.31, -1.31], "Ni": [0.26, -0.26]}, "list_of_orders": [{"order": "the ground state's order (spins opposed in none of the Co–Co pairs at 4.21 Å and all at 7.47 Å)", "energy_meV_per_magnetic_atom": -6.1}, {"order": "spins opposed in none of the Co–Co pairs at 4.21 Å and half at 7.47 Å", "energy_meV_per_magnetic_atom": -2.7}, {"order": "parallel spins on Co with Ni opposed", "energy_meV_per_magnetic_atom": 0}, {"order": "spins opposed in all of the Co–Co pairs at 4.21 Å and half at 7.47 Å", "energy_meV_per_magnetic_atom": 19.9}]}, "ground_state": {"method": "r²SCAN", "program": "dft", "energy_above_hull_meV_per_atom": 42}, "notes_on_the_results": {"notes": ["By their coarse meshes of k-points, the list's energies can be several meV off.", "Spins are parallel out to 5.96 Å, and opposed in all of the Co–Co pairs at 7.47 Å and in none at 8.42 Å. The spins form alternating (001) layers, 6.9 Å apart.", "This is the lowest state found from eight collinear starts. The list's distances and energies, per Co, are from rougher runs with fewer k-points, on the structure relaxed from parallel spins. With the full k-points, and relaxed only where that promised a gain, this state lies 5.6 meV per Co below the state whose large Co spins are parallel. Relaxing this order promised next to no gain, so its structure is the one to which the parallel start relaxed. The list leaves out further states, from +41 up."]}}